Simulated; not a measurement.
{"material": "amorphous SiO₂/largely crystalline HfO₂ with an oxide layer of 50% Be and 50% Ho, at 10.9×10¹⁴ cations/cm²", "family": "thinner and thicker dipole layers between amorphous silica and largely crystalline hafnia", "design": {"dopant": "Ho", "codopant": "Be", "share": 50, "cations": 12}, "added_cations_1e14_per_cm2": {"Be": 5.44, "Ho": 5.44}, "method": "Learned potentials made this structure. NEP89 quenched the two films, and PET-MAD relaxed them, and then, with every mass set to 25 u, melted the middle of the stack at 5000 K, held it at 3200 K for 4.5 ps, cooled it to 1400 K in 9 ps and then to 100 K, and relaxed it. r²SCAN in our DFT code at 500 eV (PAW, Γ point, dipole correction) then relaxed it for up to 12 steps, towards 0.12 eV/Å. Atoms tagged 0 stayed where the potentials put them, and those tagged 2 moved as one body. The undoped stacks' and crystalline oxides' values were calculated beforehand in our DFT code, with the same PAW files. A threshold shift is the vacuum step of a blank, which is the same stack with a layer of HfO₂, less this stack's. The learned potential is poor for open 4f shells, so it melted Y in place of Ho, and only the DFT relaxation tells the two apart. There Ho is trivalent, with its 4f electrons held in the core, so their levels are left out of the gap. The blank's layer has as many cations as this one. What HSE06 adds to the blank is taken from a blank with eight. No cell was tested for whether bonds still join the silica to the hafnia.", "check_against_measurements": "At this dose the method failed its check. With La, Al and Y, mean shifts from the blank were 0.37 V off, where predicting no shift gives 0.29, though the three came out in the measured order. From the stack with no layer, which wasn't the check's zero, they were 0.20 V off. The measured values were interpolated or scaled from other doses, and the other elements and quantities are unchecked at this one. No measured shift was compared for Be. No measured shift was compared for Ho.", "limits": "There is no silicon channel, gate metal or fixed charge, and the layer was put at the interface by hand. The potentials have no explicit long-range electrostatics. PET-MAD's energies favour large dipoles more than r²SCAN's do, so it probably exaggerates differences between layers. The slab's free faces can set its gap. The melt's height is fixed by an assumed volume for each oxide, which the added thickness mostly repeats.", "note": "This is one small glass. Its step scatters from glass to glass by 0.6 to 1.2 V, depending on the layer, so only the mean of many is a prediction. A state's shares are as our DFT code divides it among the atoms, and another division would give other shares.", "caution": "Some of these results are doubtful; see the notes after them.", "zero_of_the_shifts": "The blank only adds HfO₂ to HfO₂, which should shift nothing, yet its vacuum step lies 0.41 ± 0.05 V from that of the stack with no layer, for an unknown cause. So the zero of these shifts is unsure by about that much, and those from the blank were mostly more negative than the measured ones. This layer's mean shift is negative from the blank and positive from the stack with no layer, so the calculation doesn't show which way it moves a threshold.", "threshold_shift_of_all_cells_V": {"mean": -0.375, "standard_error": 0.075, "cells": 128, "mean_from_the_stack_with_no_layer": 0.035}, "r2SCAN": {"vacuum_step_hafnia_less_silica_eV": -0.632, "slab_gap_eV": 3.833, "highest_filled_state_shares": {"O": 0.95, "Si": 0.0, "Hf": 0.05, "Be": 0.0, "Ho": 0.0}, "lowest_empty_state_shares": {"O": 0.51, "Si": 0.01, "Hf": 0.42, "Be": 0.01, "Ho": 0.04}, "threshold_shift_V": -1.351, "largest_force_left_eV_per_angstrom": 0.068, "dopants": {"Be": {"effective_coordination_number": 3.14, "oxygen_bond_angstrom": 1.584, "share_of_its_oxygens_on_Si": 0.53, "share_of_its_oxygens_on_Hf": 0.47}, "Ho": {"effective_coordination_number": 5.68, "oxygen_bond_angstrom": 2.257, "share_of_its_oxygens_on_Si": 0.44, "share_of_its_oxygens_on_Hf": 0.72}}, "Si_O_Si_bridges": 40, "oxygens_on_one_Si": 17, "O_O_bonds": 0}, "structure_from_the_learned_potentials": {"cell_angstrom": [10.5, 10.5, 29.0], "elements": "O Si O O O O O O O O O O O Si Si Si O O Si Si O O O O Si Si O Si Si O Si O Si O O O O Si O Si Si O O O Si O O O O O Si O O O O O O O Si O Si O Si O O Si Si Si Si O O O Hf O O Hf Hf O O O O O O O O O O O O Hf O O O Hf O Hf O O O O O O Hf O Hf O O Hf Hf Hf O O Hf O O O Hf Hf O O O O Hf O Hf Hf O Hf O Hf O Hf O O Hf Hf O O O Hf O O O Hf Be Ho Ho Ho O Be O O O Be O Be Be O O Be O O Ho O Ho Ho O O O O O", "tags": "011001110001000011001101111100011001001110000010100101100001111000110011111211222221112122211112112122211122112122221122112121221122211222111212111111111111111111111111111", "positions_angstrom": [[9.02, 7.674, 5.998], [10.268, 5.592, 11.257], [3.339, 6.787, 10.805], [6.569, 7.898, 8.608], [5.704, 0.952, 7.65], [4.874, 10.165, 13.795], [3.362, 6.967, 14.916], [2.988, 1.518, 9.711], [7.184, 9.766, 6.061], [5.627, 4.313, 5.432], [6.888, 3.154, 7.317], [3.02, 3.146, 11.575], [9.786, 10.264, 5.958], [10.114, 6.482, 6.336], [3.222, 9.884, 6.279], [6.782, 3.162, 5.689], [9.101, 6.162, 12.152], [5.014, 5.955, 12.919], [4.653, 4.762, 6.698], [9.652, 3.538, 5.973], [5.482, 8.237, 11.906], [0.708, 6.723, 10.525], [3.261, 10.345, 7.831], [5.774, 2.916, 9.694], [4.824, 6.789, 11.518], [2.113, 6.329, 9.791], [1.472, 10.109, 10.121], [0.071, 7.39, 14.598], [9.175, 4.836, 8.595], [6.327, 1.685, 5.198], [5.993, 0.391, 6.126], [7.014, 10.435, 9.701], [3.454, 0.367, 14.057], [0.166, 2.249, 5.831], [3.303, 5.57, 6.274], [0.772, 4.534, 12.028], [5.41, 5.811, 7.664], [2.508, 6.942, 6.691], [7.395, 1.731, 11.406], [5.944, 2.412, 11.222], [7.615, 8.986, 9.219], [2.224, 7.022, 8.283], [3.272, 8.268, 6.198], [9.987, 6.098, 7.928], [8.67, 9.215, 6.489], [1.891, 0.118, 5.657], [8.289, 8.742, 10.692], [4.352, 3.371, 7.535], [4.901, 1.154, 11.379], [10.084, 5.055, 5.526], [0.534, 0.724, 6.361], [0.632, 2.234, 10.861], [1.067, 7.062, 5.979], [2.746, 0.85, 12.648], [5.772, 6.122, 10.365], [8.748, 9.251, 8.11], [8.274, 3.358, 5.117], [9.363, 3.619, 7.556], [5.638, 2.512, 8.123], [8.457, 3.236, 15.189], [7.868, 0.094, 11.104], [5.741, 3.275, 12.588], [1.596, 3.628, 10.957], [4.597, 10.316, 5.558], [0.81, 0.624, 7.99], [6.348, 6.304, 8.864], [3.338, 1.577, 11.313], [2.372, 5.749, 14.475], [2.168, 0.381, 8.88], [7.698, 5.417, 8.859], [7.198, 10.096, 12.569], [2.029, 4.66, 9.728], [7.03, 3.885, 16.399], [5.689, 3.374, 17.922], [4.503, 6.133, 19.448], [2.041, 0.782, 23.45], [2.664, 6.676, 19.912], [7.182, 3.542, 20.206], [3.79, 7.181, 23.882], [3.79, 9.988, 23.823], [7.289, 9.99, 23.83], [7.292, 1.932, 23.881], [3.791, 4.739, 23.828], [3.568, 10.266, 18.026], [8.999, 1.798, 18.116], [2.096, 7.924, 18.443], [9.03, 4.785, 21.874], [1.732, 5.235, 19.016], [9.039, 7.507, 22.067], [9.04, 0.785, 23.453], [5.539, 10.033, 21.869], [1.659, 5.179, 15.826], [1.152, 6.551, 13.715], [4.723, 1.484, 17.233], [0.486, 8.623, 20.262], [2.041, 6.033, 23.455], [6.482, 1.753, 16.083], [0.685, 3.357, 17.552], [9.029, 10.034, 21.869], [7.212, 8.466, 20.174], [7.288, 4.741, 23.836], [5.539, 4.785, 21.873], [5.542, 0.784, 23.454], [0.48, 1.882, 14.807], [8.924, 3.338, 19.29], [3.169, 2.632, 17.637], [3.79, 1.929, 23.88], [0.291, 3.37, 22.355], [2.096, 9.782, 19.58], [1.852, 3.079, 19.157], [2.038, 4.781, 21.872], [9.542, 6.383, 15.412], [3.792, 8.619, 22.352], [2.041, 2.254, 22.063], [5.541, 7.506, 22.069], [2.038, 10.03, 21.867], [5.353, 4.342, 19.694], [8.052, 7.242, 16.526], [0.288, 9.989, 23.82], [0.291, 7.181, 23.88], [8.672, 0.234, 15.387], [1.191, 1.066, 19.309], [0.291, 8.618, 22.35], [0.741, 0.188, 16.953], [7.29, 3.375, 22.357], [9.072, 8.488, 19.557], [7.292, 7.183, 23.883], [3.791, 3.37, 22.354], [0.148, 3.431, 20.236], [7.846, 0.367, 17.243], [0.292, 1.93, 23.879], [9.039, 6.035, 23.458], [5.543, 2.257, 22.069], [4.843, 7.88, 16.803], [5.34, 6.59, 15.253], [5.542, 6.034, 23.458], [9.041, 2.258, 22.066], [0.289, 4.739, 23.826], [3.671, 8.639, 20.265], [0.197, 10.361, 15.157], [3.741, 3.374, 20.179], [2.04, 7.504, 22.065], [8.596, 4.525, 17.769], [7.29, 8.624, 22.355], [10.47, 0.732, 18.228], [7.299, 1.643, 13.887], [2.071, 2.986, 15.756], [7.97, 7.83, 12.692], [2.272, 9.954, 14.685], [9.697, 2.678, 14.419], [9.21, 2.316, 13.042], [3.756, 1.469, 15.276], [9.309, 7.084, 18.185], [9.768, 2.002, 11.705], [6.989, 7.562, 14.721], [0.406, 0.549, 10.574], [4.864, 4.414, 13.466], [9.727, 4.548, 10.076], [3.185, 4.43, 14.001], [5.627, 9.594, 12.606], [0.71, 8.227, 15.839], [9.471, 0.515, 11.137], [0.219, 5.49, 17.388], [9.795, 8.59, 13.823], [5.469, 8.833, 18.786], [2.814, 8.654, 16.467], [6.098, 0.446, 18.315], [6.646, 5.933, 16.816], [5.655, 4.542, 14.992], [7.4, 8.881, 17.387], [9.377, 10.066, 18.518]]}, "structure_after_r2SCAN": {"cell_angstrom": [10.5, 10.5, 29.0], "elements": "O Si O O O O O O O O O O O Si Si Si O O Si Si O O O O Si Si O Si Si O Si O Si O O O O Si O Si Si O O O Si O O O O O Si O O O O O O O Si O Si O Si O O Si Si Si Si O O O Hf O O Hf Hf O O O O O O O O O O O O Hf O O O Hf O Hf O O O O O O Hf O Hf O O Hf Hf Hf O O Hf O O O Hf Hf O O O O Hf O Hf Hf O Hf O Hf O Hf O O Hf Hf O O O Hf O O O Hf Be Ho Ho Ho O Be O O O Be O Be Be O O Be O O Ho O Ho Ho O O O O O", "tags": "011001110001000011001101111100011001001110000010100101100001111000110011111211222221112122211112112122211122112122221122112121221122211222111212111111111111111111111111111", "positions_angstrom": [[9.02, 7.674, 5.998], [10.27, 5.583, 11.248], [3.324, 6.805, 10.785], [6.569, 7.898, 8.608], [5.704, 0.952, 7.65], [4.822, 10.105, 13.709], [3.335, 6.955, 14.849], [3.005, 1.539, 9.651], [7.184, 9.766, 6.061], [5.627, 4.313, 5.432], [6.888, 3.154, 7.317], [3.039, 3.168, 11.513], [9.786, 10.264, 5.958], [10.114, 6.482, 6.336], [3.222, 9.884, 6.279], [6.782, 3.162, 5.689], [9.096, 6.15, 12.129], [5.021, 6.01, 12.873], [4.653, 4.762, 6.698], [9.652, 3.538, 5.973], [5.502, 8.263, 11.797], [0.694, 6.716, 10.504], [3.261, 10.345, 7.831], [5.788, 2.953, 9.671], [4.819, 6.819, 11.47], [2.103, 6.334, 9.78], [1.498, 10.104, 10.12], [0.077, 7.428, 14.427], [9.175, 4.836, 8.595], [6.327, 1.685, 5.198], [5.993, 0.391, 6.126], [7.004, 10.439, 9.668], [3.436, 0.378, 13.924], [0.166, 2.249, 5.831], [3.303, 5.57, 6.274], [0.791, 4.528, 11.999], [5.41, 5.811, 7.664], [2.508, 6.942, 6.691], [7.407, 1.743, 11.355], [5.965, 2.449, 11.193], [7.608, 8.99, 9.206], [2.224, 7.022, 8.283], [3.272, 8.268, 6.198], [9.987, 6.098, 7.928], [8.67, 9.215, 6.489], [1.891, 0.118, 5.657], [8.305, 8.76, 10.663], [4.352, 3.371, 7.535], [4.923, 1.192, 11.337], [10.084, 5.055, 5.526], [0.534, 0.724, 6.361], [0.653, 2.245, 10.786], [1.067, 7.062, 5.979], [2.73, 0.84, 12.517], [5.754, 6.101, 10.345], [8.748, 9.251, 8.11], [8.274, 3.358, 5.117], [9.363, 3.619, 7.556], [5.638, 2.512, 8.123], [8.483, 3.244, 15.067], [7.872, 0.106, 11.062], [5.77, 3.321, 12.537], [1.606, 3.636, 10.912], [4.597, 10.316, 5.558], [0.81, 0.624, 7.99], [6.348, 6.304, 8.864], [3.364, 1.607, 11.241], [2.354, 5.772, 14.308], [2.168, 0.381, 8.88], [7.698, 5.417, 8.859], [7.199, 10.111, 12.522], [2.026, 4.669, 9.686], [7.039, 3.915, 16.252], [5.672, 3.394, 17.724], [4.474, 6.237, 19.212], [2.028, 0.884, 23.188], [2.627, 6.754, 19.67], [7.162, 3.65, 19.968], [3.777, 7.282, 23.619], [3.776, 10.089, 23.56], [7.275, 10.091, 23.568], [7.278, 2.033, 23.618], [3.777, 4.84, 23.565], [3.547, 10.319, 17.781], [8.966, 1.882, 17.912], [2.074, 7.975, 18.191], [9.017, 4.887, 21.612], [1.76, 5.296, 18.734], [9.026, 7.608, 21.804], [9.026, 0.886, 23.19], [5.526, 10.135, 21.606], [1.556, 5.169, 15.585], [1.181, 6.631, 13.531], [4.712, 1.525, 17.026], [0.48, 8.683, 20.006], [2.027, 6.134, 23.192], [6.484, 1.783, 15.892], [0.684, 3.381, 17.336], [9.016, 10.135, 21.606], [7.183, 8.517, 19.943], [7.275, 4.842, 23.573], [5.526, 4.886, 21.611], [5.528, 0.885, 23.191], [0.498, 1.888, 14.668], [8.916, 3.404, 19.109], [3.165, 2.671, 17.433], [3.777, 2.03, 23.618], [0.278, 3.471, 22.092], [2.056, 9.858, 19.295], [1.859, 3.146, 18.94], [2.025, 4.882, 21.609], [9.534, 6.434, 15.23], [3.779, 8.72, 22.089], [2.028, 2.356, 21.8], [5.527, 7.607, 21.806], [2.024, 10.131, 21.605], [5.346, 4.456, 19.449], [8.055, 7.265, 16.387], [0.275, 10.09, 23.557], [0.278, 7.282, 23.618], [8.672, 0.275, 15.221], [1.155, 1.162, 19.124], [0.278, 8.719, 22.088], [0.719, 0.17, 16.848], [7.277, 3.476, 22.095], [9.048, 8.538, 19.341], [7.278, 7.284, 23.62], [3.778, 3.471, 22.092], [0.153, 3.56, 19.995], [7.829, 0.413, 17.08], [0.279, 2.031, 23.617], [9.026, 6.136, 23.195], [5.529, 2.358, 21.806], [4.871, 7.961, 16.63], [5.335, 6.619, 15.134], [5.528, 6.135, 23.196], [9.027, 2.359, 21.804], [0.276, 4.84, 23.563], [3.635, 8.728, 20.006], [0.196, 10.374, 15.042], [3.75, 3.467, 19.932], [2.027, 7.605, 21.802], [8.61, 4.583, 17.579], [7.277, 8.725, 22.092], [10.429, 0.815, 18.063], [7.37, 1.672, 13.796], [2.068, 3.028, 15.58], [7.975, 7.834, 12.631], [2.247, 9.99, 14.56], [9.732, 2.715, 14.299], [9.238, 2.4, 12.918], [3.75, 1.521, 15.08], [9.336, 7.117, 18.004], [9.779, 2.045, 11.597], [6.98, 7.588, 14.594], [0.424, 0.542, 10.557], [4.88, 4.442, 13.401], [9.724, 4.531, 10.072], [3.204, 4.463, 13.868], [5.643, 9.589, 12.549], [0.713, 8.26, 15.666], [9.476, 0.54, 11.071], [0.198, 5.506, 17.189], [9.791, 8.628, 13.652], [5.448, 8.893, 18.595], [2.832, 8.676, 16.279], [6.077, 0.471, 18.112], [6.638, 5.967, 16.699], [5.657, 4.568, 14.882], [7.432, 8.912, 17.233], [9.331, 10.168, 18.384]]}, "notes_on_the_results": {"known_limit": "Where our DFT code holds a lanthanide's 4f shell in the core, it uses pslibrary's PAW files with an added f projector. That projector was set by agreement with VASP, so a repeat in VASP isn't wholly independent. "}, "run_times": ["melt and quench of 2 cells with the learned potential PET-MAD, 64 runs (171 atoms): 2,297 to 5,352 s each on 4 vCPUs (AMD EPYC, Intel Xeon).", "r²SCAN relaxation in our DFT code, 128 runs (171 atoms): 134 to 730 s each on 16 vCPUs (AMD EPYC, Intel Xeon).", "HSE06 single point in our DFT code, 4 runs (171 atoms): 404 to 484 s each on 16 vCPUs (AMD EPYC)."]}